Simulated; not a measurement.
{"formula": "MnCo4Sn6", "space_group": "Cm", "property": "altermagnetism and spin splitting", "method": {"name": "r²SCAN", "program": "dft", "known_error": "Its classing of a given order agreed with a second analysis for all 137 antiferromagnets in our tests, so it is as sure as the calculated order and structure."}, "notes": ["These values belong to the calculated collinear order, which may well not be the real one, and another order would have others.", "The values leave out spin–orbit coupling.", "The remaining notes are on the crystal's structure and ground state.", "r²SCAN puts the magnetic metals Cr, Fe and Co too low in energy beside many of their compounds, so one that has been made can seem unstable, most of all where that element is among its competing phases. r²SCAN puts grey tin, the reference for Sn, about 0.1 eV per atom too far below white tin, the metal (against the real difference in Mehl et al., arXiv:2010.07168). So a metal's formation energy can be about 0.1 eV too high for each Sn atom, as our fit to measured intermetallics also finds, with a wide scatter. That changes its energy above the hull only where elemental Sn is a competing phase.", "r²SCAN can give a metal moments that are too large, or that the real one lacks, and can choose the wrong order."], "caution": "The crystal's structure or ground state is in some doubt; see the notes after the results.", "structure": {"cell": {"a": 9.311, "b": 9.24, "c": 6.584, "beta": 134.96}, "sites": [["Mn", "2a", 0, 0, 0], ["Co", "2a", 0.2175, 0, 0.854], ["Co", "2a", 0.558, 0, 0.845], ["Co", "4b", 0.0366, 0.3264, 0.1372], ["Sn", "2a", 0.5206, 0, 0.433], ["Sn", "2a", 0.8451, 0, 0.4244], ["Sn", "4b", 0.2176, 0.2544, 0.9938], ["Sn", "4b", 0.2456, 0.1656, 0.5608]], "relaxed_in": "r²SCAN", "starting_structure": "a calculated one from the Alexandria database"}, "values": {"is_altermagnet": false, "largest_spin_moment_within_a_sphere_μB": 4.27}, "ground_state": {"method": "r²SCAN", "program": "dft", "energy_above_hull_meV_per_atom": 124, "magnetic_order": "antiferromagnetic", "kind_of_order_is_decided_in_this_method": false}, "notes_on_the_results": {"notes": ["In the calculated order, spins are parallel out to 4.43 Å, and opposed in all of the Co1–Mn pairs at 5.06 Å and in none at 5.69 Å. That leaves out the Co atoms with smaller moments. An element's sites are numbered as they come in the structure. The real crystal's pattern can be another.", "It isn't an altermagnet, since a translation takes one spin's atoms to the other's, which makes the two spins' bands the same at every k-point. None of the orders that were searched is one.", "The remaining notes are on the crystal's structure and ground state.", "The magnetic order is undecided, since the lowest states are too close to rank with confidence."]}}